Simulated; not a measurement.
{"formula": "Ba2V2O7", "space_group": "P-1", "property": "band gap under pressure", "method": {"name": "r²SCAN, from cells of slightly less and more volume with the shape and atoms relaxed, at 0 K", "program": "dft", "known_error": "In our tests of r²SCAN on nine mostly stiff crystals without moments, the gap's dE/d ln V was on average 1.0 eV from the measured one and its dE/dP 7 meV per GPa, though a soft crystal's error per GPa can be many times that."}, "notes": ["The remaining notes are on the crystal's structure and ground state.", "A crystal with this formula and space group has been made, but this one began from another, predicted structure, and needn't have the same arrangement of atoms.", "In our tests on thirteen oxides of pentavalent V, the gap in r²SCAN was from 13% narrower than the measured one to 30% wider, and more often wider."], "caution": "The crystal's structure or ground state is in some doubt; see the notes after the results.", "values": {"gap_slope_with_pressure_meV_per_GPa": 24.1, "gap_slope_with_log_volume_eV": -1.48, "least_direct_gap_slope_with_log_volume_eV": -1.66, "hydrostatic_bulk_modulus_GPa": 61.4}, "structure": {"cell": {"a": 7.105, "b": 7.378, "c": 7.632, "alpha": 89.06, "beta": 63.13, "gamma": 84.05}, "sites": [["Ba", "2i", 0.1986, 0.4334, 0.2257], ["Ba", "2i", 0.2591, 0.8558, 0.8059], ["V", "2i", 0.2126, 0.947, 0.3433], ["V", "2i", 0.3324, 0.339, 0.7347], ["O", "2i", 0.0357, 0.8978, 0.6071], ["O", "2i", 0.1516, 0.2315, 0.9286], ["O", "2i", 0.2174, 0.4335, 0.5983], ["O", "2i", 0.2221, 0.7986, 0.1799], ["O", "2i", 0.3699, 0.1104, 0.2334], ["O", "2i", 0.3984, 0.5082, 0.8406], ["O", "2i", 0.4453, 0.8187, 0.4017]], "relaxed_in": "r²SCAN", "starting_structure": "a guess, made by putting other elements into another crystal's structure, and relaxing or resizing it with learned potentials"}, "ground_state": {"method": "r²SCAN", "program": "dft", "energy_above_hull_meV_per_atom": 48, "band_gap_eV": 3.18, "magnetic_order": "none"}, "notes_on_the_results": {"notes": ["With 2% less and more volume (steps of 0.02 in ln V), and the shape and atoms relaxed, the pressure changes by +1.28 and −1.18 GPa, which is a bulk modulus of 61.4 GPa. Each 1% of volume changes a by 0.29%, b by 0.35% and c by 0.36%, and the angles too.", "The r²SCAN gap changes by +31 meV when squeezed and by −29 meV when stretched, so dE/d ln V is −1.48 eV and dE/dP is 24.1 meV per GPa.", "The least direct gap changes by +35 meV when squeezed and by −32 meV when stretched, so its dE/d ln V is −1.66 eV and its dE/dP is 27.1 meV per GPa.", "The remaining notes are on the crystal's structure and ground state.", "The crystal lies 48 meV per atom above another structure of this formula, one from the Materials Project in space group P-1 too but with its atoms arranged differently."]}, "run_times": {"this_property": ["r²SCAN relaxation in a fixed cell, 11 runs (22 atoms, 120 k-points): from 28 s (4 steps) to 62 s (7 steps) on 16 vCPUs (AMD EPYC), summing to 8.3 min.", "r²SCAN single point with band energies, 3 runs (22 atoms, 36 k-points, bands at 80 k-points): 13 to 15 s each on 16 vCPUs (AMD EPYC), summing to 42 s.", "Together these used 2.4 vCPU-hours."]}}